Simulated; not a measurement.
{"material": "In₀.₃₇₅Al₀.₆₂₅N/In₀.₁₈₇₅Ga₀.₈₁₂₅N on In₀.₁₈₇₅Ga₀.₈₁₂₅N(10−10)", "family": "junctions of wurtzite nitrides and oxides", "design": {"substrate": "In0.1875Ga0.8125N", "face": "10-10", "first": "In0.375Al0.625N", "second": "In0.1875Ga0.8125N"}, "junction": "In₀.₃₇₅Al₀.₆₂₅N/In₀.₁₈₇₅Ga₀.₈₁₂₅N on In₀.₁₈₇₅Ga₀.₈₁₂₅N(10−10)", "substrate": "In0.1875Ga0.8125N", "face": "10-10", "method": "VASP 6.6.1, with our DFT code for larger cells. Each layer is strained to the substrate's lattice and relaxed in r²SCAN+rVV10. Its band edges are HSE06's, plus the shift that spin–orbit coupling gives the valence edge in r²SCAN. A superlattice of the two, relaxed in r²SCAN, lines them up. An alloy's conduction edge is the centre of its lowest unfolded valley. For both layers, our DFT code then relaxed the small cell and several random ones of 256 atoms in r²SCAN+rVV10, under the same strain, and calculated their levels in HSE06. The random cells' mean edges take the place of the small cell's. They are lined up with that cell by the mean potential at their atoms. The two programs' energies are matched at the small cell's highest filled and lowest empty levels, and our DFT code's unfolded weights are scaled to match VASP's in the small cell. The superlattice, the spin–orbit shift and the structures that are shown are the small cell's.", "check_against_measurements": {"summary": "Against ten measured wurtzite junctions, all with GaN or ZnO as one side, changes in the barrier for holes were worse than predicting none. That comes from ScAlN on GaN, which missed a second-hand value (Jin et al., 2020, as quoted by Lonergan et al., 2026) by 0.79 eV. Our DFT code gives the same barrier within 0.01, and the cause is unchecked. Scandium was left out of these rules after that was seen. The other nine missed by 0.07 on average, where their measured barriers average only 0.11 and none is over 0.25, so they miss the bar too. Of four barriers for electrons, two came out at about half the measured value, and one at over twice it. Larger barriers are unchecked, and the gaps weren't scored.", "properties": {"barrier for electrons": {"bar": "missed, with only four measured junctions against the six needed, which were 0.18 eV off on barriers that average 0.33", "least_change_taken_as_resolved": "0.35 eV"}, "barrier for holes": {"bar": "missed, with an error in a change of 0.25 eV, or 0.09 without one junction with scandium, where predicting no change has 0.17 and the bar is half of that", "least_change_taken_as_resolved": "0.35 eV"}}, "failed": {"barrier for holes, counting one junction with scandium, which was then left out of the family": "an error in a change of 0.25 eV, against a bar of 0.09 and 0.17 for predicting no change"}}, "limits": "The atoms are at rest and the interfaces abrupt. Each layer is taken as coherent and uniform, whether or not it could be grown so. This method's gaps are mostly too small, by up to about 0.3 eV in cubic III–V compounds, 0.5 in cubic II–VI ones and 0.9 in ZnO, so it can close a narrow gap that is really open. In both layers, the small cell lines indium up in a chain, which tends to lift and split its top valence levels. That is why the edges are from larger cells. The splitting and the structures that are shown, the superlattice's too, have the chain, and aren't the random alloy's. The random cells' standard errors are only from the scatter between them, and their edges aren't known to have converged with their size. In the first layer, the highest level of some random cells is a tail state with little of Γ's weight, and their band itself lies lower. The check against measurements was made without the larger cells, so it doesn't test that step.", "definition": "A barrier is the step in energy that a carrier meets in passing from the first layer into the second, as the mean of the superlattice's two interfaces. For electrons it is the second layer's conduction edge less the first's, and for holes the first layer's valence edge less the second's.", "barriers_eV": {"HSE06": {"electrons": -0.131, "holes": -0.248}, "HSE06 with spin–orbit coupling": {"electrons": -0.131, "holes": -0.245}}, "alignment_as_calculated": "of type I, with both carriers in the second layer, though its smaller barrier is near enough to zero for the method's error to change the type", "first_layer": {"material": "In0.375Al0.625N", "cell": "one special quasirandom structure of 32 atoms, and 12 random cells of 256 for its edges", "unstrained_a_by_Vegards_law_A": 3.267, "mean_strain_in_plane_percent": 0.04, "strain_along_growth_axis_percent": -0.08, "mean_tensile_stress_in_plane_GPa": -0.5, "mean_bond_lengths_A": {"Al–N": 1.922, "In–N": 2.117}, "band_gap_eV": {"HSE06": 2.853, "HSE06 with spin–orbit coupling": 2.857}, "standard_errors_of_the_random_cells_mean_eV": {"valence_edge": 0.016, "conduction_edge": 0.007, "gap": 0.021}, "small_cells_HSE06_valleys_above_its_own_conduction_edge_eV": {"Γ": [0.0], "U": [2.24, 2.23, 2.22], "K": [2.86], "M": [3.01, 3.04, 3.09]}, "small_cells_r2SCAN_splitting_of_top_two_valence_bands_by_strain_and_its_low_symmetry_eV": 0.036, "small_cells_own_highest_level_above_the_valence_edge_eV": 0.091, "structure_before_relaxing": {"cell_A": [[10.562, 0.0, 0.0], [0.0, 6.5, 0.0], [0.0, -3.25, 5.657]], "symbols": ["In", "N", "Al", "N", "Al", "N", "In", "N", "Al", "N", "Al", "N", "Al", "N", "Al", "N", "Al", "N", "In", "N", "Al", "N", "Al", "N", "Al", "N", "In", "N", "In", "N", "In", "N"], "positions_A": [[1.32, -0.0, 1.886], [3.301, -0.0, 1.886], [3.961, 1.625, 0.943], [0.66, 1.625, 0.943], [1.32, -1.625, 4.714], [3.301, -1.625, 4.714], [3.961, -0.0, 3.771], [0.66, -0.0, 3.771], [1.32, 3.25, 1.886], [3.301, 3.25, 1.886], [3.961, 4.875, 0.943], [0.66, 4.875, 0.943], [1.32, 1.625, 4.714], [3.301, 1.625, 4.714], [3.961, 3.25, 3.771], [0.66, 3.25, 3.771], [6.601, -0.0, 1.886], [8.582, -0.0, 1.886], [9.242, 1.625, 0.943], [5.941, 1.625, 0.943], [6.601, -1.625, 4.714], [8.582, -1.625, 4.714], [9.242, -0.0, 3.771], [5.941, -0.0, 3.771], [6.601, 3.25, 1.886], [8.582, 3.25, 1.886], [9.242, 4.875, 0.943], [5.941, 4.875, 0.943], [6.601, 1.625, 4.714], [8.582, 1.625, 4.714], [9.242, 3.25, 3.771], [5.941, 3.25, 3.771]]}, "structure_after_relaxing": {"cell_A": [[10.562, 0.0, 0.0], [0.0, 6.5, 0.0], [0.0, -3.25, 5.654]], "symbols": ["In", "N", "Al", "N", "Al", "N", "In", "N", "Al", "N", "Al", "N", "Al", "N", "Al", "N", "Al", "N", "In", "N", "Al", "N", "Al", "N", "Al", "N", "In", "N", "In", "N", "In", "N"], "positions_A": [[1.354, 0.01, 1.894], [3.466, 0.013, 1.729], [3.999, 1.618, 0.915], [0.772, 1.773, 0.874], [1.367, -1.623, 4.734], [3.255, -1.74, 4.804], [3.954, -0.015, 3.782], [0.631, -0.025, 3.919], [1.463, 3.237, 1.864], [3.38, 3.238, 1.874], [3.96, 4.883, 0.939], [0.834, 4.722, 0.884], [1.366, 1.604, 4.726], [3.283, 1.741, 4.788], [3.891, 3.27, 3.786], [0.917, 3.247, 3.747], [6.54, -0.015, 1.891], [8.471, -0.01, 2.038], [9.177, 1.648, 0.94], [5.933, 1.623, 0.916], [6.543, -1.623, 4.682], [8.442, -1.519, 4.628], [9.209, -0.03, 3.781], [6.045, -0.117, 3.695], [6.422, 3.27, 1.898], [8.279, 3.25, 1.917], [9.253, 4.838, 0.976], [5.858, 4.888, 1.064], [6.57, 1.659, 4.703], [8.682, 1.511, 4.633], [9.315, 3.279, 3.734], [5.799, 3.392, 3.712]]}}, "second_layer": {"material": "In0.1875Ga0.8125N", "cell": "one special quasirandom structure of 32 atoms, and 6 random cells of 256 for its edges", "unstrained_a_by_Vegards_law_A": 3.25, "mean_strain_in_plane_percent": 0.0, "strain_along_growth_axis_percent": 0.03, "mean_tensile_stress_in_plane_GPa": -0.1, "mean_bond_lengths_A": {"Ga–N": 1.962, "In–N": 2.108}, "band_gap_eV": {"HSE06": 2.474, "HSE06 with spin–orbit coupling": 2.48}, "standard_errors_of_the_random_cells_mean_eV": {"valence_edge": 0.01, "conduction_edge": 0.003, "gap": 0.012}, "small_cells_HSE06_valleys_above_its_own_conduction_edge_eV": {"Γ": [0.0], "U": [2.55, 2.53, 2.55], "M": [3.53, 3.54, 3.53], "K": [3.63]}, "small_cells_r2SCAN_splitting_of_top_two_valence_bands_by_strain_and_its_low_symmetry_eV": 0.072, "small_cells_own_highest_level_above_the_valence_edge_eV": 0.068, "structure_before_relaxing": {"cell_A": [[10.562, 0.0, 0.0], [0.0, 6.5, 0.0], [0.0, -3.25, 5.629]], "symbols": ["In", "N", "Ga", "N", "Ga", "N", "Ga", "N", "In", "N", "Ga", "N", "Ga", "N", "In", "N", "Ga", "N", "Ga", "N", "Ga", "N", "Ga", "N", "Ga", "N", "Ga", "N", "Ga", "N", "Ga", "N"], "positions_A": [[1.32, -0.0, 1.876], [3.301, -0.0, 1.876], [3.961, 1.625, 0.938], [0.66, 1.625, 0.938], [1.32, -1.625, 4.691], [3.301, -1.625, 4.691], [3.961, -0.0, 3.753], [0.66, -0.0, 3.753], [1.32, 3.25, 1.876], [3.301, 3.25, 1.876], [3.961, 4.875, 0.938], [0.66, 4.875, 0.938], [1.32, 1.625, 4.691], [3.301, 1.625, 4.691], [3.961, 3.25, 3.753], [0.66, 3.25, 3.753], [6.601, -0.0, 1.876], [8.582, -0.0, 1.876], [9.242, 1.625, 0.938], [5.941, 1.625, 0.938], [6.601, -1.625, 4.691], [8.582, -1.625, 4.691], [9.242, -0.0, 3.753], [5.941, -0.0, 3.753], [6.601, 3.25, 1.876], [8.582, 3.25, 1.876], [9.242, 4.875, 0.938], [5.941, 4.875, 0.938], [6.601, 1.625, 4.691], [8.582, 1.625, 4.691], [9.242, 3.25, 3.753], [5.941, 3.25, 3.753]]}, "structure_after_relaxing": {"cell_A": [[10.562, 0.0, 0.0], [0.0, 6.5, 0.0], [0.0, -3.25, 5.631]], "symbols": ["In", "N", "Ga", "N", "Ga", "N", "Ga", "N", "In", "N", "Ga", "N", "Ga", "N", "In", "N", "Ga", "N", "Ga", "N", "Ga", "N", "Ga", "N", "Ga", "N", "Ga", "N", "Ga", "N", "Ga", "N"], "positions_A": [[1.343, 0.0, 1.874], [3.488, 0.0, 1.876], [4.032, 1.637, 0.917], [0.522, 1.611, 0.831], [1.257, -1.608, 4.709], [3.235, -1.525, 4.759], [3.977, 0.0, 3.789], [0.592, 0.0, 3.849], [1.292, 3.25, 1.858], [3.419, 3.25, 1.768], [4.032, 4.863, 0.917], [0.522, 4.89, 0.831], [1.257, 1.609, 4.709], [3.235, 1.526, 4.759], [3.986, 3.25, 3.788], [0.617, 3.25, 3.864], [6.587, -0.0, 1.883], [8.556, -0.0, 1.887], [9.169, 1.617, 0.923], [5.996, 1.627, 0.923], [6.639, -1.613, 4.688], [8.577, -1.618, 4.681], [9.205, -0.0, 3.76], [5.953, -0.0, 3.767], [6.639, 3.25, 1.866], [8.599, 3.25, 1.878], [9.169, 4.883, 0.923], [5.996, 4.872, 0.923], [6.639, 1.613, 4.688], [8.577, 1.617, 4.681], [9.205, 3.25, 3.77], [6.112, 3.25, 3.755]]}}, "superlattice_before_relaxing": {"cell_A": [[10.562, 0.0, 0.0], [0.0, 6.5, 0.0], [0.0, 0.0, 22.57]], "symbols": ["In", "N", "Al", "N", "Al", "N", "In", "N", "Al", "N", "Al", "N", "Al", "N", "Al", "N", "Al", "N", "In", "N", "Al", "N", "Al", "N", "Al", "N", "In", "N", "In", "N", "In", "N", "In", "N", "Al", "N", "Al", "N", "In", "N", "Al", "N", "Al", "N", "Al", "N", "Al", "N", "Al", "N", "In", "N", "Al", "N", "Al", "N", "Al", "N", "In", "N", "In", "N", "In", "N", "In", "N", "Ga", "N", "Ga", "N", "Ga", "N", "In", "N", "Ga", "N", "Ga", "N", "In", "N", "Ga", "N", "Ga", "N", "Ga", "N", "Ga", "N", "Ga", "N", "Ga", "N", "Ga", "N", "Ga", "N", "In", "N", "Ga", "N", "Ga", "N", "Ga", "N", "In", "N", "Ga", "N", "Ga", "N", "In", "N", "Ga", "N", "Ga", "N", "Ga", "N", "Ga", "N", "Ga", "N", "Ga", "N", "Ga", "N", "Ga", "N"], "positions_A": [[1.354, 0.01, 1.894], [3.466, 0.013, 1.729], [3.999, 1.618, 0.915], [0.772, 1.773, 0.874], [1.367, 4.877, 4.734], [3.255, 4.76, 4.804], [3.954, 6.485, 3.782], [0.631, 6.475, 3.919], [1.463, 3.237, 1.864], [3.38, 3.238, 1.874], [3.96, 4.883, 0.939], [0.834, 4.722, 0.884], [1.366, 1.604, 4.726], [3.283, 1.741, 4.788], [3.891, 3.27, 3.786], [0.917, 3.247, 3.747], [6.54, 6.485, 1.891], [8.471, 6.49, 2.038], [9.177, 1.648, 0.94], [5.933, 1.623, 0.916], [6.543, 4.877, 4.682], [8.442, 4.981, 4.628], [9.209, 6.47, 3.781], [6.045, 6.383, 3.695], [6.422, 3.27, 1.898], [8.279, 3.25, 1.917], [9.253, 4.838, 0.976], [5.858, 4.888, 1.064], [6.57, 1.659, 4.703], [8.682, 1.511, 4.633], [9.315, 3.279, 3.734], [5.799, 3.392, 3.712], [1.354, 3.26, 7.548], [3.466, 3.263, 7.383], [3.999, 4.868, 6.569], [0.772, 5.023, 6.528], [1.367, 1.627, 10.388], [3.255, 1.51, 10.458], [3.954, 3.235, 9.436], [0.631, 3.225, 9.573], [1.463, 6.487, 7.518], [3.38, 6.488, 7.528], [3.96, 1.633, 6.593], [0.834, 1.472, 6.538], [1.366, 4.854, 10.38], [3.283, 4.991, 10.442], [3.891, 0.02, 9.44], [0.917, 6.497, 9.402], [6.54, 3.235, 7.545], [8.471, 3.24, 7.692], [9.177, 4.898, 6.594], [5.933, 4.873, 6.57], [6.543, 1.627, 10.336], [8.442, 1.731, 10.282], [9.209, 3.22, 9.435], [6.045, 3.133, 9.349], [6.422, 0.02, 7.552], [8.279, 0.0, 7.572], [9.253, 1.588, 6.63], [5.858, 1.638, 6.718], [6.57, 4.909, 10.357], [8.682, 4.761, 10.288], [9.315, 0.029, 9.388], [5.799, 0.142, 9.366], [1.343, 0.0, 13.183], [3.488, 0.0, 13.185], [4.032, 1.637, 12.225], [0.522, 1.611, 12.139], [1.257, 4.892, 16.018], [3.235, 4.975, 16.068], [3.977, 0.0, 15.097], [0.592, 0.0, 15.157], [1.292, 3.25, 13.166], [3.419, 3.25, 13.076], [4.032, 4.863, 12.225], [0.522, 4.89, 12.139], [1.257, 1.609, 16.018], [3.235, 1.526, 16.068], [3.986, 3.25, 15.097], [0.617, 3.25, 15.172], [6.587, 6.5, 13.191], [8.556, 6.5, 13.195], [9.169, 1.617, 12.232], [5.996, 1.627, 12.232], [6.639, 4.887, 15.996], [8.577, 4.882, 15.989], [9.205, 6.5, 15.069], [5.953, 6.5, 15.075], [6.639, 3.25, 13.174], [8.599, 3.25, 13.186], [9.169, 4.883, 12.232], [5.996, 4.872, 12.232], [6.639, 1.613, 15.996], [8.577, 1.617, 15.989], [9.205, 3.25, 15.078], [6.112, 3.25, 15.063], [1.343, 3.25, 18.813], [3.488, 3.25, 18.816], [4.032, 4.887, 17.856], [0.522, 4.861, 17.77], [1.257, 1.642, 21.649], [3.235, 1.725, 21.699], [3.977, 3.25, 20.728], [0.592, 3.25, 20.788], [1.292, 0.0, 18.797], [3.419, 0.0, 18.707], [4.032, 1.613, 17.856], [0.522, 1.64, 17.77], [1.257, 4.859, 21.649], [3.235, 4.776, 21.699], [3.986, 0.0, 20.728], [0.617, 0.0, 20.803], [6.587, 3.25, 18.822], [8.556, 3.25, 18.826], [9.169, 4.867, 17.863], [5.996, 4.877, 17.863], [6.639, 1.637, 21.627], [8.577, 1.632, 21.62], [9.205, 3.25, 20.7], [5.953, 3.25, 20.706], [6.639, 6.5, 18.805], [8.599, 6.5, 18.817], [9.169, 1.633, 17.863], [5.996, 1.622, 17.863], [6.639, 4.863, 21.627], [8.577, 4.867, 21.62], [9.205, 6.5, 20.709], [6.112, 6.5, 20.694]]}, "superlattice_after_relaxing": {"cell_A": [[10.562, 0.0, 0.0], [0.0, 6.5, 0.0], [0.0, 0.0, 22.57]], "symbols": ["In", "N", "Al", "N", "Al", "N", "In", "N", "Al", "N", "Al", "N", "Al", "N", "Al", "N", "Al", "N", "In", "N", "Al", "N", "Al", "N", "Al", "N", "In", "N", "In", "N", "In", "N", "In", "N", "Al", "N", "Al", "N", "In", "N", "Al", "N", "Al", "N", "Al", "N", "Al", "N", "Al", "N", "In", "N", "Al", "N", "Al", "N", "Al", "N", "In", "N", "In", "N", "In", "N", "In", "N", "Ga", "N", "Ga", "N", "Ga", "N", "In", "N", "Ga", "N", "Ga", "N", "In", "N", "Ga", "N", "Ga", "N", "Ga", "N", "Ga", "N", "Ga", "N", "Ga", "N", "Ga", "N", "Ga", "N", "In", "N", "Ga", "N", "Ga", "N", "Ga", "N", "In", "N", "Ga", "N", "Ga", "N", "In", "N", "Ga", "N", "Ga", "N", "Ga", "N", "Ga", "N", "Ga", "N", "Ga", "N", "Ga", "N", "Ga", "N"], "positions_A": [[1.361, -0.003, 1.923], [3.484, 0.001, 1.674], [4.005, 1.673, 0.958], [0.768, 1.796, 1.013], [1.369, 4.881, 4.747], [3.265, 4.77, 4.805], [3.954, 6.485, 3.758], [0.641, 6.48, 3.941], [1.468, 3.251, 1.955], [3.394, 3.256, 1.939], [4.003, 4.833, 0.945], [0.768, 4.701, 1.007], [1.368, 1.609, 4.736], [3.297, 1.739, 4.784], [3.913, 3.279, 3.81], [0.913, 3.253, 3.802], [6.559, 6.476, 1.865], [8.478, 6.496, 2.035], [9.198, 1.635, 0.907], [5.932, 1.629, 0.979], [6.557, 4.88, 4.681], [8.453, 4.983, 4.645], [9.219, 6.475, 3.787], [6.047, 6.366, 3.668], [6.453, 3.284, 1.878], [8.303, 3.253, 1.872], [9.201, 4.865, 0.89], [5.928, 4.881, 0.925], [6.574, 1.651, 4.682], [8.687, 1.518, 4.65], [9.313, 3.284, 3.714], [5.824, 3.405, 3.697], [1.36, 3.263, 7.533], [3.479, 3.264, 7.38], [4.007, 4.872, 6.565], [0.764, 5.017, 6.52], [1.295, 1.586, 10.302], [3.19, 1.474, 10.393], [3.93, 3.232, 9.45], [0.62, 3.232, 9.545], [1.449, 6.489, 7.478], [3.379, 6.491, 7.498], [3.97, 1.633, 6.586], [0.826, 1.483, 6.529], [1.299, 4.896, 10.307], [3.229, 5.021, 10.384], [3.88, 0.02, 9.39], [0.871, 6.492, 9.302], [6.538, 3.235, 7.556], [8.466, 3.245, 7.766], [9.171, 4.897, 6.629], [5.944, 4.876, 6.571], [6.574, 1.626, 10.327], [8.465, 1.738, 10.435], [9.209, 3.226, 9.526], [6.031, 3.128, 9.36], [6.432, 0.021, 7.554], [8.289, 0.002, 7.636], [9.245, 1.596, 6.665], [5.873, 1.637, 6.71], [6.58, 4.909, 10.355], [8.682, 4.748, 10.452], [9.284, 0.019, 9.489], [5.798, 0.142, 9.367], [1.329, 0.013, 13.149], [3.466, 0.015, 13.222], [4.025, 1.581, 12.18], [0.515, 1.575, 11.995], [1.272, 4.891, 16.005], [3.247, 4.963, 16.064], [3.981, 0.004, 15.111], [0.596, -0.0, 15.137], [1.264, 3.225, 13.08], [3.397, 3.231, 12.987], [3.985, 4.912, 12.221], [0.581, 4.91, 12.029], [1.271, 1.604, 16.013], [3.243, 1.535, 16.072], [3.966, 3.245, 15.036], [0.638, 3.245, 15.129], [6.583, 6.515, 13.221], [8.566, 6.496, 13.199], [9.15, 1.628, 12.243], [5.999, 1.62, 12.174], [6.631, 4.881, 15.993], [8.576, 4.88, 15.971], [9.207, 6.5, 15.066], [5.956, 6.512, 15.098], [6.632, 3.23, 13.191], [8.611, 3.245, 13.225], [9.217, 4.864, 12.282], [5.931, 4.873, 12.388], [6.635, 1.615, 16.014], [8.579, 1.615, 15.977], [9.217, 3.244, 15.088], [6.096, 3.234, 15.075], [1.342, 3.25, 18.828], [3.483, 3.25, 18.828], [4.027, 4.886, 17.864], [0.538, 4.868, 17.771], [1.325, 1.683, 21.736], [3.294, 1.759, 21.766], [3.995, 3.25, 20.729], [0.596, 3.248, 20.823], [1.283, -0.003, 18.856], [3.412, -0.002, 18.742], [4.025, 1.612, 17.868], [0.538, 1.629, 17.778], [1.323, 4.816, 21.73], [3.289, 4.744, 21.758], [3.971, 0.002, 20.779], [0.638, 0.001, 20.925], [6.591, 3.249, 18.815], [8.562, 3.249, 18.757], [9.176, 4.869, 17.825], [5.993, 4.879, 17.864], [6.596, 1.641, 21.641], [8.539, 1.629, 21.459], [9.202, 3.248, 20.608], [5.954, 3.248, 20.694], [6.635, 6.5, 18.81], [8.604, 6.499, 18.76], [9.178, 1.628, 17.829], [5.991, 1.62, 17.874], [6.596, 4.863, 21.62], [8.539, 4.872, 21.449], [9.206, 6.502, 20.63], [6.092, 6.505, 20.694]]}, "run_times": ["r²SCAN+rVV10 relaxation of the 32-atom cell in our DFT code, 2 runs (32 atoms): 23 to 27 s each on 16 vCPUs (AMD EPYC, Intel Xeon).", "HSE06 levels of the 32-atom cell in our DFT code, 2 runs (32 atoms): 54 to 66 s each on 16 vCPUs (Intel Xeon).", "r²SCAN+rVV10 relaxation of a random cell of 256 atoms in our DFT code, 18 runs (256 atoms): 115 to 962 s each on 32 vCPUs (AMD EPYC, Intel Xeon).", "HSE06 levels of a random cell of 256 atoms in our DFT code, 12 runs (256 atoms): 119 to 462 s each on 32 vCPUs (AMD EPYC, Intel Xeon).", "HSE06 levels of a random cell of 256 atoms in our DFT code, 6 runs (256 atoms): 15 to 21 s each on one H100."]}